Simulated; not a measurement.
{"formula": "KRhHF6", "space_group": "P1", "property": "orbital make-up of the electronic states", "method": {"name": "r²SCAN, with Löwdin's projections of the states", "program": "our DFT code", "known_error": "In our tests on 61 crystals, our DFT code and VASP agreed within 0.05 eV on a centre and 1 point on a share nine times in ten, but another choice of orbitals often changes a share by 10 to 60% of itself, and typically moves a centre by 0.1 eV, or by 0.3 for an early metal's d and 0.7 for a metal's p."}, "notes": ["Our DFT code projects the states on free atoms' orbitals, made orthogonal by Löwdin's method, and our own script averages over energy, so counts and shares are approximate.", "A shell's centre is the mean energy of the middle 80% of its filled states, over all its element's atoms, and its marks are the means around their 10% and 90% points. Its count includes its share of the bonds, so a formally empty shell has one too.", "What a shell has below the lowest energy that is counted, as in the 2s bands of N, O and F, is left out, so its count can be short.", "Energies are from the valence-band top, and states are counted down to −12 eV, or −17 for K 3p. A shell may have gaps between its marks, so its centre is a mean and needn't be a level. Weight in a distant band can pull a mark far out, and the centre too.", "The shares of the highest filled and the lowest empty state are means over any states that are degenerate with them. Those within 0.3 eV can differ, since a flatter band nearby can outweigh that state.", "The rest of the states lies in shells that aren't named, such as most elements' outer s, or in no orbital, as between the atoms. Most metals' empty p shells aren't projected on, so their neighbours' counts and shares take in part of that weight.", "The remaining notes are on the crystal's structure and ground state.", "r²SCAN can choose the wrong magnetic order, or give one to a crystal that really has none."], "caution": "The crystal's structure or ground state is in some doubt; see the notes after the results.", "values": {"filled_shells": {"K 3p": {"electrons_per_atom": 6.0, "centre_eV": -11.0, "lower_mark_eV": -11.1, "upper_mark_eV": -10.9}, "Rh 4d": {"electrons_per_atom": 6.7, "centre_eV": -3.3, "lower_mark_eV": -6.3, "upper_mark_eV": -0.2}, "H 1s": {"electrons_per_atom": 0.3, "centre_eV": -8.6, "lower_mark_eV": -8.7, "upper_mark_eV": -6.7}, "F 2p": {"electrons_per_atom": 5.5, "centre_eV": -3.88, "lower_mark_eV": -6.4, "upper_mark_eV": -1.9}}, "shares_within_0.3_eV_of_the_valence_band_top_percent": {"Rh 4d": 59, "F 2p": 39, "the rest": 2}, "shares_within_0.3_eV_of_the_conduction_band_bottom_percent": {"Rh 4d": 65, "F 2p": 34, "the rest": 1}, "shares_of_the_highest_filled_state_percent": {"Rh 4d": 57, "F 2p": 41, "the rest": 1}, "shares_of_the_lowest_empty_state_percent": {"Rh 4d": 66, "F 2p": 32, "the rest": 2}, "other_spins_edge_below_the_valence_band_top_eV": 0.29, "other_spins_edge_above_the_conduction_band_bottom_eV": 1.73, "top_and_bottom_have_opposite_spins": false}, "structure": {"cell": {"a": 4.731, "b": 5.086, "c": 5.281, "alpha": 78.22, "beta": 81.67, "gamma": 96.01}, "sites": [["K", "1a", 0, 0, 0], ["Rh", "1a", 0.5043, 0.542, 0.5454], ["H", "1a", 0.014, 0.3671, 0.3908], ["F", "1a", 0.197, 0.6168, 0.7793], ["F", "1a", 0.2165, 0.2659, 0.4701], ["F", "1a", 0.4219, 0.7782, 0.248], ["F", "1a", 0.5737, 0.2777, 0.8267], ["F", "1a", 0.756, 0.8236, 0.5984], ["F", "1a", 0.8404, 0.446, 0.3019]], "relaxed_in": "r²SCAN", "starting_structure": "a calculated one from the Alexandria database"}, "ground_state": {"method": "r²SCAN", "program": "our DFT code", "energy_above_hull_meV_per_atom": 29, "magnetic_order": "ferromagnetic", "kind_of_order_is_decided_in_this_method": false}, "notes_on_the_results": {"notes": ["The highest energy at which K 3p holds most of the states is −10.88 eV, and the next band begins 2.20 eV above that.", "The remaining notes are on the crystal's structure and ground state.", "The crystal's relaxation moved far from the starting structure.", "The magnetic order is undecided, since the lowest states are too close to rank with confidence.", "Without a U, the gap in r²SCAN of a compound with moments on an open d shell can be several times too narrow.", "The ground state leaves out spin–orbit coupling, which is strong on Rh, and can change or remove the moments, and with them the order and any gap."]}, "run_times": {"this_property": ["Our DFT code, r²SCAN single point with density of states (9 atoms, 252 k-points, 1,452-point k-mesh for the density of states, spin-polarised): 2.7 min on 16 vCPUs (Intel Xeon)."]}}